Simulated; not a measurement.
{"property": "adsorption energy", "adsorbate": "Sn(OMe)4", "adsorbate_name": "tetramethoxotin", "adsorbate_formula": "C4H12O4Sn", "surface": "α-cristobalite SiO₂(101) with 4.9 single silanols per nm²", "series": ["Adsorption of compounds of Sn on α-cristobalite SiO₂(101) with 4.9 single silanols per nm², changing the ligands", "Adsorption of the compounds M(OMe)4 on α-cristobalite SiO₂(101) with 4.9 single silanols per nm², changing the central atom M", "Adsorption of Sn(OMe)4 on the metals, nitrides and oxides that meet in selective deposition, changing the surface"], "definition": "The energy of the slab with one adsorbate, less those of the relaxed clean slab and the free adsorbate, so that a negative one means binding. It has no zero-point, thermal or spin–orbit term.", "method": "Plane-wave PAW DFT, with a dipole correction and Gaussian smearing of 0.01 eV, extrapolated to none. r²SCAN+rVV10 relaxed the slabs at a cutoff of 570 eV with the Γ point. rev-vdW-DF2, RPBE-D3, HSE06-D3 and ωB97M-V are self-consistent single points on those structures, at 510 eV (570 for ωB97M-V). D3 is the dftd3 library's, with zero damping for RPBE and Becke–Johnson damping for HSE06. The free adsorbate is in a box, at Γ, relaxed from a conformer that the learned potential OrbMol chose. The DFT code's cutoffs are the middle of a smooth edge, and its single points have its search for lower electronic states. The slab's runs have no spin, and that with the adsorbate was tested for a magnetic state.", "slab": "The slab was cut from the bulk crystal, with two sheets of tetrahedra. Its lowest layers are held at the bulk's places, and their cut bonds are capped with H. Its top was annealed with the learned potential PET-MAD-S 1.6, and r²SCAN+rVV10 then chose among several forms. Its cell has 64 O, 32 Si and 16 H, and one adsorbate on one side, which is 0.61 per nm².", "search": "The learned potential PET-MAD with D3 and another learned potential proposed poses from 240 starts and 48 further moves. DFT took a few steps in 10 trials, and went on to relax 4. The search was for the whole molecule, and didn't look for its reactions, whose products may lie much lower. Starts were put in contact, so a barrier may lie between the gas and a structure here.", "known_errors": "Against 14 measured energies of small molecules on hydroxylated silica, r²SCAN+rVV10 failed our check. It missed them by 0.51 eV on average (95% of their mean), mostly binding too strongly, and changes between like cases by 0.30 eV (326%). The other methods' errors in the energies were 83% in rev-vdW-DF2, 78% in RPBE-D3, 101% in HSE06-D3 and 93% in ωB97M-V. All but one of those cases set a powder against the best site of a small patch of glass, which has deep hollows and strained Si. They leave out additions across a Si–O bond, by a rule made after the first results. On quartz, the one crystal, r²SCAN+rVV10's error was 5%. None of those adsorbates had Sn. In 76 adsorptions of molecules on silicon and, less often, its oxide and nitride, mostly weak ones, the mean differences from our values corrected to CCSD(T) were 8% (0.05 eV) for r²SCAN+rVV10, 10% for rev-vdW-DF2, 12% for ωB97M-V, 15% for RPBE-D3 and 17% for HSE06-D3. In 70 random cases, two searches that were at least as thorough as this one differed by over 0.05 eV in five (by up to 1.2 eV, or about 50%), and in a sixth only one of them found a minimum with the molecule whole. So a lower structure is missed in a few per cent or more. In 25 cases, 1.3 to 2 times the area moved the energy by 0.02 eV on average (1%), and 0.19 at most. In 27 cases on nine crystalline faces, a slab half as thick again moved it by 0.01 eV on average (1%) and 0.08 at most, but on rutile TiO₂(110) the thickness moved it by up to 0.3 eV (12%).", "adsorption_energy_eV": {"r²SCAN+rVV10": -1.75, "rev-vdW-DF2": -1.41, "RPBE-D3": -1.01, "HSE06-D3": -1.6, "ωB97M-V": -1.64}, "agreement": "The 5 functionals agree on the sign. They span 0.74 eV, or 42% of r²SCAN+rVV10's value.", "log10_of_the_desorption_rate_per_s": {"about": "Only an estimate, which takes the binding energy for the barrier. Its prefactor of 1e16 per second is assumed, and could be off by two or three powers of ten. Each 0.1 eV of error in the energy is about another, and r²SCAN+rVV10 mostly binds too strongly, so the true rate is probably higher, and may lie outside the range. A reaction may come first.", "150 °C": {"r²SCAN+rVV10": -5, "range_over_the_functionals": [-5, 4]}, "300 °C": {"r²SCAN+rVV10": 1, "range_over_the_functionals": [1, 7]}}, "in_r²SCAN+rVV10": {"geometry": {"about": "A bond here is a distance within 0.4 Å of the sum of two covalent radii, or 0.3 Å with H.", "binding": "Its Sn is bonded to 2 O of the surface. It accepts 3 hydrogen bonds.", "bonds_to_the_surface": {"adsorbate Sn (which had bonds to 4 O) to surface O (which had bonds to 1 H and 1 Si)": {"ang": [2.3, 2.41], "bond_index_ICOBI": [0.25, 0.2]}}, "hydrogen_bonds_ang": [{"surface O–H···O": 1.6}, {"surface O–H···O": 1.64}, {"surface O–H···O": 1.89}], "height_of_its_lowest_O_over_the_outermost_O_ang": 0.83, "its_most_changed_bonds_free_and_adsorbed_ang": {"Sn–O": [[1.954, 2.004], [1.953, 2.0], [1.953, 1.995], [1.953, 1.98]]}, "largest_move_in_the_slab_but_for_H_ang": {"O": 0.3}, "shortest_distance_to_its_periodic_images_ang": 5.66}, "parts_of_the_energy_eV": {"straining_the_slab": 0.41, "straining_the_adsorbate": 0.64, "between_its_periodic_images_without_the_slab": 0.0, "joining_the_two_in_those_shapes": -2.8}, "rVV10's_term_within_the_whole_eV": -0.49, "bader_charges_e": {"net_on_the_adsorbate's_atoms": 0.0, "at_its_closest_bonds_before_and_after": {"adsorbate Sn (which had bonds to 4 O)": [2.44, 2.55], "surface O (which had bonds to 1 H and 1 Si)": [-1.45, -1.44]}}, "dipole_of_the_free_adsorbate_debye": 0.01, "shift_of_the_vacuum_level_on_adsorption_eV": -0.22, "other_relaxed_structures": [{"binding": "No atom of it is within bonding distance of the surface. It accepts 3 hydrogen bonds.", "energy_from_the_same_zero_eV": -1.32}], "structure": {"about": "In Å, from the slab's nearest atom, with z along the outward normal.", "cell_ang": [[12.857, 0.0, 0.0], [-2.052, 12.692, 0.0], [0.0, 0.0, 29.0]], "adsorbate": ["Sn 1.49 -2.78 0.96", "C 0.90 -5.68 0.83", "O 1.83 -4.67 0.42", "H 0.78 -5.71 1.91", "H 1.28 -6.64 0.48", "H -0.09 -5.52 0.38", "C -0.81 -2.23 2.76", "O -0.31 -3.13 1.77", "H -1.00 -1.23 2.34", "H -0.12 -2.12 3.60", "H -1.75 -2.64 3.14", "C 3.05 -3.70 3.26", "O 2.89 -2.62 2.35", "H 3.89 -3.46 3.92", "H 2.16 -3.85 3.88", "H 3.28 -4.64 2.75", "C 2.23 0.12 0.94", "O 1.19 -0.82 0.67", "H 2.82 0.32 0.04", "H 2.90 -0.22 1.73", "H 1.76 1.06 1.25"], "nearest_atoms_of_the_slab": ["H 0.00 0.00 0.00", "H 3.03 -5.49 -0.33", "H -0.78 -3.09 -0.05", "O 3.31 -2.48 -0.41", "O -0.16 -2.91 -0.79", "H 4.05 -2.56 0.20", "O -0.65 0.63 -0.43", "O 3.67 -6.13 -0.75", "O 2.19 -1.04 -2.24", "O -0.65 -7.27 -1.80", "O 0.51 -4.93 -2.40", "O 4.82 -0.86 -1.81", "Si 3.55 -1.83 -1.92", "O 1.86 -7.11 -2.55", "O 1.03 2.28 -1.77", "Si -0.35 -3.57 -2.29", "Si 0.40 -6.50 -2.77", "O 3.53 2.40 -2.55", "Si 3.40 -6.72 -2.23", "Si -0.26 1.30 -1.84", "H -2.79 0.33 -0.49", "O -1.88 -3.96 -2.57"]}}, "orbital_levels_from_the_vacuum_eV": {"about": "A thin slab's edges differ from a thick crystal's, and may be those of either face. An empty level within 1.2 eV of the vacuum is left out.", "r²SCAN+rVV10": {"clean_slab_over_the_whole_zone": {"highest_filled": -8.31, "lowest_empty": -1.59}, "free_adsorbate": {"highest_filled": -6.71, "lowest_empty": -2.23}, "with_the_adsorbate_on_the_mesh": {"highest_filled": -6.64, "lowest_empty": -2.08, "shares_of_those_on_the_adsorbate": [0.97, 0.69]}}, "HSE06": {"clean_slab_over_the_whole_zone": {"highest_filled": -9.17, "lowest_empty": -1.4}, "free_adsorbate": {"highest_filled": -7.6, "lowest_empty": -1.9}, "with_the_adsorbate_on_the_mesh": {"highest_filled": -7.49, "lowest_empty": -1.74, "shares_of_those_on_the_adsorbate": [0.97, 0.66]}}}, "runs_below": "They are those on the slab with its adsorbate, and any that ran out of memory. The references' had like inputs, and are left out with their warnings. The first steps were stopped after six on purpose, which the DFT code can call a failure.", "run_times": ["relaxations with a learned potential, and not DFT (133 atoms): 50 s on one shared H100.", "search for poses with the learned potential PET-MAD-S 1.6.0 and D3 (133 atoms): 1,762 s on 16 vCPUs (AMD EPYC).", "r²SCAN+rVV10 first steps from several poses in the DFT code, 3 runs (133 atoms): 231 to 460 s each on 8 vCPUs (AMD EPYC).", "r²SCAN+rVV10 relaxation, 4 runs (133 atoms): 269 to 495 s each on 8 vCPUs (AMD EPYC, Intel Xeon).", "r²SCAN+rVV10 single point, 3 runs (133 atoms): 170 to 328 s each on 8 vCPUs (AMD EPYC).", "rev-vdW-DF2 and RPBE single points (133 atoms): 35 s on 8 vCPUs (AMD EPYC).", "HSE06 single point (133 atoms): 21 s on one H200.", "ωB97M-V single point (133 atoms): 23 s on one H200."]}